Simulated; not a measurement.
{"subject": "Diffusion of one Mn adatom on Zn(0001)", "series": ["Adatoms on Zn(0001), in which the adatom changes", "Mn adatoms on metals' close-packed faces, in which the substrate's metal changes"], "substrate": "The cell has Zn₆₄ and one adatom, in 10.38 × 10.38 Å at 60°, and is 22.8 Å high. It was cut from the hcp crystal (a = 2.594 Å in r²SCAN+rVV10, and r²SCAN+rVV10's c/a of 1.881), with close-packed rows along x, and its lowest 32 atoms are held. The clean slab was relaxed in each semilocal method, also from one random shake, which found nothing lower by over 0.02 eV. No other reconstruction was tried, whatever the real face does.", "method": {"r²SCAN+rVV10": "Plane-wave PAW in the DFT code, with a cutoff of 510 eV (the middle of a smooth one), 3 × 3 k-points centred on Γ, Gaussian smearing of 0.15 eV extrapolated to zero, and a dipole correction. Spin is collinear, with a free moment. Each site and saddle is converged to 0.03 eV/Å on DFT's own forces, and each saddle's DFT curvature along its path is negative or nearly zero, unless a doubt says otherwise. Forces had an SCF tolerance of 1e-6 eV an atom, which is looser than the default. Each energy had the default, and the program's search for lower electronic states.", "PBEsol": "Converged in the same way at its own lattice constant (+0.1%), with a cutoff of 420 eV. It had a search of its own, from r²SCAN+rVV10's paths. Its search took in a site that another search had found, and that proved lower in this method.", "RPBE": "Converged in the same way at its own lattice constant (+3.2%), with a cutoff of 420 eV. r²SCAN+rVV10's points didn't give its barriers, so it had a search of its own, from those paths.", "search": "The learned potential PET-OMat-S v1.0.0, corrected to this case's 24 r²SCAN+rVV10 points, proposed the structures. From 6 unlike places it found 1 site and traced 2 paths between sites, and 2 exchanges with one surface atom, of which DFT followed the lowest if it came within about 0.6 eV of the hops. Every energy here is DFT's, but which sites a saddle joins, and the stability of each point in other directions, rest on that corrected potential. An exchange that DFT didn't follow can still end far below the adatom's lowest site.", "left_out": "The energies have no zero-point or thermal part, and no spin–orbit coupling. The cell is neutral, and the surface has no defects but those named."}, "known_errors": ["Against 87 measured barriers on flat faces, mostly of metals, r²SCAN+rVV10's median error is 26% (0.08 eV), more often too high than too low, which misses our mark of 20%. Between cases that share an adatom or a substrate and differ by over 0.1 eV, it has the right order in 169 of 186 pairs, with a mean error of 47% of the mean difference. The measurements have errors too, and those of different laboratories sometimes differ severalfold. On the 67 that all three have, the median errors are 25% in r²SCAN+rVV10, 26% in PBEsol and 19% in RPBE.", "Against 26 measured adsorption energies of metal atoms, nearly all on metals, r²SCAN+rVV10's median error is 26% (0.53 eV; always guessing the measured median gives 15%), and it binds too strongly in 21. That misses our mark of 10%.", "A harder search from other starts, begun on another potential, was made for 24 random cases of this sort. It changed none of 31 barriers by over 0.03 eV, and 2 more had a value in only one of the searches. Rearranged structures are only met by chance, and it met one over 0.1 eV below the usual search's lowest in 1 of those cases. In one its lowest site was 1.6 eV (20%) higher.", "In 15 random cases on flat metals, two more layers with a finer k-mesh and more vacuum changed barriers by a mean of 0.01 eV (2% of their mean size) and at most 0.03 eV, and adsorption energies by a mean of 0.04 eV (1% or less of their mean size) and at most 0.14 eV. In 1 case the larger cell gave no barrier. In one more the two cells' lowest sites were unlike structures, 2.8 eV apart.", "In 11 random cases on flat metals, a wider cell changed barriers by a mean of 0.01 eV (3% of their mean size) and at most 0.07 eV, and adsorption energies by a mean of 0.04 eV (1% of their mean size) and at most 0.11 eV. In one more the two cells' lowest sites were unlike structures, 1.1 eV apart."], "meanings": "An adsorption energy is from the clean slab and the free atom, and is negative where the atom binds. A barrier for hopping is the highest saddle on the lowest route that was found from the adatom's lowest site to a copy of it, less that site's energy. A structure counts as rearranged, and not as a site, if an atom of the slab has left its place, or if the adatom lies over 2 Å below where it would touch the slab from above (by covalent radii). In an exchange the adatom takes a surface atom's place, and that atom becomes the adatom. Its barrier also counts from the lowest site.", "doubts": ["Some of these results are doubtful; see the notes after them."], "energies_eV": {"barrier for hopping, in the easiest direction": {"r²SCAN+rVV10": 0.014, "PBEsol": 0.068, "RPBE": 0.112}, "barrier for exchange with a surface atom": {"PBEsol": 0.538, "RPBE": 0.484}, "adsorption energy": {"r²SCAN+rVV10": -1.39, "PBEsol": -1.715, "RPBE": -1.141}}, "agreement_between_methods": ["The barrier for hopping spans 0.098 eV among these 3 methods, or 152% of their mean size.", "The adsorption energy spans 0.574 eV among these 3 methods, or 41% of their mean size.", "Of the easiest hop and exchange, the easiest hop is lower in PBEsol and RPBE.", "They agree on the sign of each energy that more than one of them gives."], "rates_per_second": {"about": "At 25, 100, 250 and 400 °C, for crossing one copy of that saddle from the site that its barrier counts from, by transition-state theory with no tunnelling or recrossing. Every method takes r²SCAN+rVV10's prefactors, which treat the adatom alone, on a held slab, as a quantum harmonic oscillator. The prefactors haven't been checked against measurements, and an error of 0.1 eV in a barrier changes a rate 49-fold at 25 °C and 5.6-fold at 400 °C.", "hopping, in the easiest direction": {"prefactor": "1.6e12, 1.6e12, 1.6e12, 1.6e12 (from vibrations of 1.1, 2.3 and 4.5 THz at the site, and 1.7 and 4.5 THz across the saddle)", "note": "The barrier is under 3 kT from 25 °C in r²SCAN+rVV10 and PBEsol, and from 250 °C in RPBE. The motion is then no longer by separate hops, and the rate is only a scale.", "r²SCAN+rVV10": "9.2e11, 1.0e12, 1.2e12, 1.2e12", "PBEsol": "1.1e11, 1.9e11, 3.5e11, 4.9e11", "RPBE": "2.0e10, 4.9e10, 1.3e11, 2.3e11", "fastest_over_slowest": "45, 21, 8.8, 5.4"}, "exchange with a surface atom": {"prefactor": "1.6e12, 1.6e12, 1.6e12, 1.6e12 (assumed to be that for hopping in the easiest direction, so these rates may be tenfold off or more)", "PBEsol": "1.3e3, 8.6e4, 1.0e7, 1.5e8", "RPBE": "1.1e4, 4.6e5, 3.5e7, 3.8e8", "fastest_over_slowest": "8.2, 5.4, 3.3, 2.5"}}, "routes_in_r²SCAN+rVV10": {"barrier for hopping, in the easiest direction": "Routes of this height span the whole plane. On the corrected potential one of them has 2 moves, of 1.4 and 1.2 Å, and advances by (1.3, -2.2) Å."}, "sites_and_saddles_in_r²SCAN+rVV10": {"lowest site": {"place": "a bridge", "nearest_neighbours_A": "2 Zn at 2.60, 1 Zn at 2.82, 1 Zn at 3.00", "height_over_the_clean_slab's_outermost_atom_A": 2.04, "most_displaced_atom_of_the_slab": "Zn, by 0.18 Å", "adatom's_Bader_charge_e": 0.38, "adatom's_Hirshfeld_moment_muB": 5.19, "cell's_moment_muB": 4.99, "change_in_the_work_function_eV": -0.15, "atoms_around_the_adatom_A": "Mn 0.00 0.00 0.00; Zn 1.37 0.15 -2.20; Zn -1.37 0.15 -2.20; Zn 0.00 -2.09 -1.89; Zn 0.00 2.35 -1.87; Zn 2.60 -2.12 -2.01; Zn -2.61 -2.12 -2.01; Zn 2.61 2.40 -2.02; Zn -2.61 2.40 -2.02"}, "saddle of the hop": {"energy_over_the_lowest_site_eV": 0.014, "place": "an hcp hollow (above an atom of the second layer)", "nearest_neighbours_A": "2 Zn at 2.64, 1 Zn at 2.66", "height_over_the_clean_slab's_outermost_atom_A": 2.09, "most_displaced_atom_of_the_slab": "Zn, by 0.09 Å", "adatom's_Bader_charge_e": 0.39, "adatom's_Hirshfeld_moment_muB": 5.2, "cell's_moment_muB": 4.98, "change_in_the_work_function_eV": -0.19, "adatom's_rough_share_of_the_motion_along_the_path": 0.75, "atoms_around_the_adatom_A": "Mn 0.00 0.00 0.00; Zn 1.28 -0.81 -2.16; Zn -0.06 1.52 -2.16; Zn -1.39 -0.80 -2.12; Zn 2.53 1.46 -2.01; Zn -0.06 -3.03 -2.02; Zn -2.65 1.47 -2.02"}}, "in_the_other_searches": {"PBEsol": {"lowest site": {"nearest_neighbours_A": "1 Zn at 2.31", "size_of_the_adatom's_moment_muB": 3.96}, "saddle of the easiest hop": {"place": "0.6 Å from a bridge", "nearest_neighbours_A": "1 Zn at 2.41, 1 Zn at 2.58, 1 Zn at 2.68, 1 Zn at 2.69", "size_of_the_adatom's_moment_muB": 4.37}}, "RPBE": {"lowest site": {"place": "the site atop an atom", "nearest_neighbours_A": "1 Zn at 2.43, 6 Zn at 2.86", "size_of_the_adatom's_moment_muB": 4.27}, "saddle of the easiest hop": {"place": "0.5 Å from a bridge", "nearest_neighbours_A": "1 Zn at 2.55, 1 Zn at 2.69, 2 Zn at 2.73", "size_of_the_adatom's_moment_muB": 4.56}}}, "clean_surface": {"work_function_eV": {"r²SCAN+rVV10": 3.97, "PBEsol": 3.94, "RPBE": 3.68}, "top_layer's_d_band_centre_from_the_Fermi_level_eV": {"r²SCAN+rVV10": {"Zn": -7.55}}}, "free_atom": {"moment_muB": {"r²SCAN+rVV10": 5.0, "PBEsol": 5.0, "RPBE": 5.0}}, "notes_on_the_results": {"doubts": ["The search in RPBE ended with a site or path that DFT hadn't converged and that might change a barrier.", "The methods give the adatom unlike spins at its lowest site, with 5.2 μB in r²SCAN+rVV10, 4.0 μB in PBEsol and 4.3 μB in RPBE."]}, "run_times": ["r²SCAN+rVV10 relaxation of a bulk metal in the DFT code (2 atoms): 10 s on 8 vCPUs (AMD EPYC).", "r²SCAN+rVV10 relaxation of a clean slab (64 atoms): 138 s on 16 vCPUs (AMD EPYC).", "search for sites and paths on the learned potential PET-OMat-S v1.0.0 (65 atoms): 249 s on 8 vCPUs (AMD EPYC).", "r²SCAN+rVV10 single points that steer the search in the DFT code, 9 runs (65 atoms): 13 to 20 s each on one H100.", "search for sites and paths on the learned potential PET-OMat-S v1.0.0, corrected to the DFT points so far, 18 runs (65 atoms): 136 to 260 s each on 8 vCPUs (AMD EPYC, Intel Xeon).", "r²SCAN+rVV10 points that settle a minimum, and its search for lower states, in the DFT code, 3 runs (65 atoms): 28 to 57 s each on one H100.", "r²SCAN+rVV10 points that settle a saddle, and its search for lower states, in the DFT code, 2 runs (65 atoms): 36 to 48 s each on one H100.", "r²SCAN+rVV10 single point of a clean slab, with the search for lower states, in the DFT code (64 atoms): 334 s on 16 vCPUs (AMD EPYC 9755).", "r²SCAN+rVV10 states of a free atom in the DFT code (1 atoms): 39 s on 8 vCPUs (AMD EPYC).", "r²SCAN+rVV10 single points for the adatom's vibrations in the DFT code, 2 runs (65 atoms): 28 s each on one H100.", "PBEsol relaxation of a bulk metal in the DFT code (2 atoms): 8 s on 8 vCPUs (AMD EPYC).", "PBEsol relaxation of a clean slab, 2 runs (64 atoms): 14 to 156 s each on 16 vCPUs (AMD EPYC).", "PBEsol single point of a clean slab, with the search for lower states, in the DFT code (64 atoms): 84 s on 16 vCPUs (AMD EPYC).", "PBEsol states of a free atom in the DFT code (1 atoms): 10 s on 8 vCPUs (AMD EPYC).", "PBEsol points that settle a minimum, and its search for lower states, in the DFT code, 4 runs (65 atoms): 22 to 34 s each on one H100.", "PBEsol points that settle a saddle, and its search for lower states, in the DFT code, 9 runs (65 atoms): 25 to 44 s each on one H100.", "PBEsol single points that steer the search in the DFT code, 4 runs (65 atoms): 11 to 17 s each on one H100.", "RPBE relaxation of a bulk metal in the DFT code (2 atoms): 8 s on 8 vCPUs (AMD EPYC).", "RPBE relaxation of a clean slab, 2 runs (64 atoms): 20 to 102 s each on 16 vCPUs (AMD EPYC, Intel Xeon).", "RPBE single point of a clean slab, with the search for lower states, in the DFT code (64 atoms): 134 s on 16 vCPUs (Intel Xeon).", "RPBE states of a free atom in the DFT code (1 atoms): 13 s on 8 vCPUs (AMD EPYC).", "RPBE points that settle a minimum, and its search for lower states, in the DFT code, 3 runs (65 atoms): 32 to 37 s each on one H100.", "RPBE points that settle a saddle, and its search for lower states, in the DFT code, 5 runs (65 atoms): 26 to 69 s each on one H100.", "RPBE single points that steer the search in the DFT code, 4 runs (65 atoms): 9 to 13 s each on one H100."]}